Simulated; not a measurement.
{"formula": "CsTiSnCl6", "space_group": "C2", "property": "effective masses", "method": {"name": "r²SCAN+U+rVV10 without spin–orbit coupling or phonons, as the bare bands' conductivity masses, averaged over each edge's carriers at 300 K", "program": "The DFT code and BoltzTraP2 26.3.1"}, "notes": ["A carrier's mass is the harmonic mean over directions.", "The distance to the next band is the least at one k-point, among the states within 0.1 eV of the edge.", "A density-of-states mass is that of one band with both spins which would hold as many carriers.", "The moments are held in their order, which a real crystal may have lost at 300 K. Another order, even of nearly the same energy, can halve or double a heavy mass.", "Values are capped at 50 mₑ. A heavier mass is only rough, and the interpolation's noise can make it far too light.", "These masses can depend strongly on the U, and with the same U two codes differed by a quarter in one of our tests. Real carriers in such a crystal may hop as small polarons, which are left out.", "Coordinates of k are in the reciprocal axes of the conventional cell.", "The remaining notes are on the crystal's structure and ground state.", "In our tests on five chlorides and bromides, the gap in r²SCAN with a U was up to 1.5 eV too narrow.", "r²SCAN+U+rVV10 can choose the wrong magnetic order, or give one to a crystal that really has none.", "A U can give moments to a compound with one d electron that really has none, as it does the metal SrVO₃, and VO₂, whose ions really pair.", "With a U, an order of the d orbitals can distort a crystal far more than it really does."], "caution": "Some of these results are doubtful; see the notes after them.", "structure": {"cell": {"a": 7.651, "b": 10.739, "c": 7.038, "beta": 93.76}, "sites": [["Cs", "2a", 0, 0, 0], ["Ti", "2b", 0, 0.3372, 0.5], ["Sn", "2b", 0, 0.7007, 0.5], ["Cl", "4c", 0.1436, 0.5088, 0.6869], ["Cl", "4c", 0.1896, 0.1901, 0.6905], ["Cl", "4c", 0.2063, 0.3276, 0.26]], "relaxed_in": "r²SCAN+U+rVV10 (U = 1.4 eV on Ti)", "starting_structure": "a calculated one from the Alexandria database"}, "values": {"electron_mass_mₑ": 10, "electron_masses_by_direction_mₑ": {"at 2° from a": 4.0, "at 2° from the normal to the ab plane": 22, "along b": "over 50"}, "electron_density_of_states_mass_mₑ": 7.7, "effective_density_of_conduction_states_at_300_K_per_cm3": 5.4e+20, "conduction_bottom_at": "near k = (0.5, 0, −0.09)", "distance_to_the_next_conduction_band_of_its_spin_eV": 0.04, "distance_to_the_conduction_bottom_of_the_other_spin_eV": 0.65, "hole_mass_mₑ": 9.9, "hole_masses_by_direction_mₑ": {"along b": 5.4, "at 9° from the normal to the bc plane": 9.7, "at 9° from c": "over 50"}, "hole_density_of_states_mass_mₑ": 5.7, "effective_density_of_valence_states_at_300_K_per_cm3": 3.4e+20, "valence_top_at": "zone-boundary point k = (0, 1, 0.5)", "distance_to_the_next_valence_band_of_its_spin_eV": 0.59, "distance_to_the_valence_top_of_the_other_spin_eV": 0.62}, "ground_state": {"method": "r²SCAN+U+rVV10", "program": "dft", "energy_above_hull_meV_per_atom": 62, "magnetic_order": "ferromagnetic", "kind_of_order_is_decided_in_this_method": false}, "notes_on_the_results": {"notes": ["Electrons, whose edge lies at a point near k = (0.5, 0, −0.09): 4.04 mₑ at 2° from a, 21.8 at 2° from the normal to the ab plane and 180 along b, with a harmonic mean of 10.0. Their density-of-states mass, that of one band with both spins which would hold as many carriers as all their valleys do, is 7.73 mₑ. At the edge's own wavevector, the next band of its spin lies 0.20 eV higher. Among the states within 0.1 eV of the edge, that vertical distance falls to about 0.04 eV. The other spin's edge lies about 0.65 eV higher.", "Holes, whose edge lies at the zone-boundary point k = (0, 1, 0.5): 5.43 mₑ along b, 9.70 at 9° from the normal to the bc plane and 69 at 9° from c, with a harmonic mean of 9.94. Their density-of-states mass, that of one band with both spins which would hold as many carriers as all their valleys do, is 5.71 mₑ. At the edge's own wavevector, the next band of its spin lies 1.13 eV lower. Among the states within 0.1 eV of the edge, that vertical distance falls to about 0.59 eV. The other spin's edge lies about 0.62 eV lower.", "The remaining notes are on the crystal's structure and ground state.", "The crystal's relaxation moved far from the starting structure.", "The crystal's relaxation began in space group P312 with 9 atoms in the primitive cell, and didn't keep that symmetry.", "The magnetic order is undecided, since the lowest states are too close to rank with confidence."], "on_the_method": {"known_error": "We have no test on magnets or on bands as narrow as its electrons' and holes', whose masses depend strongly on the functional and the U, and whose real carriers often hop as small polarons."}}, "run_times": {"this_property": ["r²SCAN+U+rVV10 single point with band energies, 5 runs (9 atoms, 196 k-points, spin-polarised): from 22 s (bands at 60 k-points) to 1.7 min (bands at 320 k-points) on 16 vCPUs (Intel Xeon), summing to 4.8 min.", "BoltzTraP2, band interpolation and Boltzmann transport (9 atoms, 3 bands, 314 irreducible k-points): 3 s on 4 vCPUs (AMD EPYC).", "Together these used 78 vCPU-minutes."]}}